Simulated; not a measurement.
{"formula": "Ca3UN4", "space_group": "P2/c", "property": "electric field gradients and quadrupole couplings", "method": {"name": "r²SCAN", "program": "dft", "known_error": "In our tests on 74 crystals, 83 quadrupole couplings of various elements lay typically 10% from the measured ones, and within 25% four times in five, though small ones can be far off."}, "notes": ["The gradients are for atoms at rest. Vzz is the tensor's principal value of largest size. A coupling is the size of eQVzz/h, for the isotope's tabulated quadrupole moment Q (Stone, IAEA, INDC(NDS)-0833, 2021). A site's number counts its element's sites in the structure's order. The gradients are calculated with harder PAW data than usual, which can change the gradients at elements other than U by about a tenth.", "Spin–orbit coupling is left out, which can move the gradients at and beside U. In our tests it moved some heavy elements' by next to nothing, and Bi's in Bi₂Se₃ by over half.", "The remaining notes are on the crystal's structure and ground state.", "In our tests against measurement, r²SCAN bound U₂N₃ too strongly, by 0.12 to 0.15 eV per atom, though it had UN's formation energy right.", "The gap in r²SCAN is typically 20 to 30% too narrow, by our tests.", "With spin–orbit coupling a gap in r²SCAN is usually too narrow, so it needn't be nearer the real one than the gap without."], "caution": "Some of these results are doubtful; see the notes after them.", "values": {"sites": {"Ca1": {"Vzz_1e21_V_per_m2": -4.95, "asymmetry": 0.1, "isotope": "43Ca", "quadrupole_coupling_size_MHz": 4.88, "highest_NQR_line_MHz": 1.04}, "Ca2": {"Vzz_1e21_V_per_m2": 4.75, "asymmetry": 0.86, "isotope": "43Ca", "quadrupole_coupling_size_MHz": 4.68, "highest_NQR_line_MHz": 0.923}, "Ca3": {"Vzz_1e21_V_per_m2": -3.09, "asymmetry": 0.67, "isotope": "43Ca", "quadrupole_coupling_size_MHz": 3.05, "highest_NQR_line_MHz": 0.622}, "U": {"Vzz_1e21_V_per_m2": -22.3, "asymmetry": 0.84, "Vzz_axis": "at 60° to its shortest bond (to N)"}, "N1": {"Vzz_1e21_V_per_m2": 0.84, "asymmetry": 0.3, "isotope": "14N", "quadrupole_coupling_size_MHz": 0.417, "highest_NQR_line_MHz": 0.345}, "N2": {"Vzz_1e21_V_per_m2": 0.8, "asymmetry": 0.6, "isotope": "14N", "quadrupole_coupling_size_MHz": 0.394, "highest_NQR_line_MHz": 0.354}}}, "structure": {"cell": {"a": 6.047, "b": 6.913, "c": 6.064, "beta": 110.71}, "sites": [["Ca", "2e", 0, 0.118, 0.25], ["Ca", "2e", 0, 0.6257, 0.25], ["Ca", "2f", 0.5, 0.8762, 0.25], ["U", "2f", 0.5, 0.3702, 0.25], ["N", "4g", 0.2673, 0.1529, 0.034], ["N", "4g", 0.2939, 0.4007, 0.5027]], "relaxed_in": "r²SCAN", "starting_structure": "a guess, made by putting other elements into another crystal's structure, and relaxing or resizing it with learned potentials"}, "ground_state": {"method": "r²SCAN", "program": "dft", "energy_above_hull_meV_per_atom": 0, "magnetic_order": "none"}, "notes_on_the_results": {"notes": ["Where the asymmetry is near 1, Vzz's sign and axis say little."]}, "run_times": {"this_property": ["r²SCAN single point with electric field gradients (16 atoms, 180 k-points, 800 eV cutoff): 57 s on 16 vCPUs (Intel Xeon)."]}}